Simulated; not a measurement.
{"material": "Hf(0001) on YF₃(010) (β-YF₃ structure)", "family": "metal films on oxides and halides", "design": {"metal": "Hf(0001)", "substrate": "YF3(010)"}, "interface": "Hf(0001) on YF₃(010) (β-YF₃ structure)", "metal_structure": "hcp", "model": "A clean film on a clean face, at 0 K. It is strained to a common cell with at least six of its atoms to a layer, and never to a smaller one or a multiple of that, even where the two lattices match, so it usually meets the face at many different sites. The work of adhesion is the work to part them, or twice the metal's surface energy if that is less. The contact angle follows from it by the Young–Dupré equation.", "method": "r²SCAN+rVV10 with PAW at 450 eV, in the DFT code. The learned potential PET-MAD searched for the face's reconstruction and the film's placing, and DFT relaxed the lowest that it found, with the ceramic's lower half held and the film's outer layers rigid. There is no dipole correction. Each material's crystal and surface energy, and an insulator's band edges, were calculated once beforehand, and aren't among this design's timed runs.", "check_against_measurements": {"summary": "The work of adhesion was compared with published wetting, mostly read at second hand (Harding 1970, Ogino 1973, Li 1992, Gladkikh 2015, and others). Nearly all is of liquid drops, whose works were divided by 0.78, the median ratio of the liquids' measured tensions to the calculated surface energies. On 46 pairs, changes were 0.73 J/m² off, against 0.84 for predicting none, but changes of substrate alone were no better than predicting none, and Fe, Co and Ni on silica came out about 1 J/m² too low. So the least change is supported only for a change of metal. A single contact angle, fitted to all pairs, does better, at 0.60. Pairs that reacted in the laboratory were left out, though some are allowed here, such as Ti on MgO. The angle was not scored, and the height and the barrier are unchecked. Three pairs that were found later, on Y₂O₃ and BaTiO₃, were missed by 0.4 to 0.6 J/m², and leave those figures nearly as they are. Only 16 of the listed crystals were compared, so the rest are unchecked, as are films of Sb, Bi and compounds.", "properties": {"work of adhesion": {"bar": "missed, with an error in a change of 0.73 J/m² where at most 0.45 was allowed, and 73% of signs right where 80% were needed", "least_change_taken_as_resolved": "0.8 J/m²"}}, "failed": {"a work of adhesion's change between two substrates": "an error in a change of 0.68 J/m², against a bar of 0.45 and 0.60 for predicting no change"}}, "work_of_adhesion_J_per_m2": 0.91, "work_to_part_J_per_m2": 0.91, "work_to_part_before_sides_relax_J_per_m2": 2.07, "work_to_part_by_PET_MAD_J_per_m2": 0.87, "given_back_as_sides_relax_J_per_m2": {"film": 0.08, "ceramic": 1.07}, "contact_angle_degrees": 125, "metal_surface_energy_J_per_m2": 2.17, "ceramic_surface_energy_mean_of_both_faces_J_per_m2": 0.81, "first_layer_above_highest_ceramic_atom_angstrom": 1.33, "first_layer_to_nearest_ceramic_atom": {"Hf–F": {"least_angstrom": 2.17, "mean_angstrom": 2.45, "film_atoms": 12, "film_atoms_near_the_least": 8, "near_means_within_angstrom": 0.35}, "Hf–Y": {"least_angstrom": 3.44, "mean_angstrom": 3.64, "film_atoms": 12, "film_atoms_near_the_least": 10, "near_means_within_angstrom": 0.35}}, "in_the_top_angstrom_of_a_cell_of_the_bare_face": "2 F", "area_angstrom2": 110.7, "film_principal_strains": [0.0503, -0.0011], "angle_as_laid_between_film_shortest_in_plane_bond_and_face_shortest_repeat_degrees": 28.8, "k_mesh": [4, 2, 1], "electron_barrier_with_HSE06_edges_eV": 2.94, "ceramic_HSE06_gap_on_its_mesh_eV": 10.32, "barrier_range_over_the_middle_atoms_eV": 0.75, "barrier_definition": "The bulk's HSE06 conduction edge, lined up on the electrostatic potential at the slab's middle atoms, less the slab's r²SCAN+rVV10 Fermi level. The range is the span of those atoms' line-ups. That span is between single sites of a thin, relaxed slab, and isn't the mean's error. In 173 test designs the innermost atoms alone moved the mean by at most about 0.25 eV.", "bulk_HSE06_and_r2SCAN_edges_seconds_on_16_CPUs": 31, "crystals": ["YF₃ is indexed in Pnma, with a = 6.364 Å, b = 6.838 Å, c = 4.347 Å, as DFT relaxed it. It started from the Crystallography Open Database's entry 4124705, which PET-MAD relaxed first."], "structure_relaxed_by_PET_MAD": {"cell_angstrom": [[0.0, 6.364, 0.0], [-17.387, 0.0, 0.0], [0.0, 0.0, 33.456]], "elements": ["F", "F", "F", "F", "F", "F", "F", "F", "Y", "Y", "Y", "Y", "Y", "Y", "Y", "Y", "F", "F", "F", "F", "F", "F", "F", "F", "F", "F", "F", "F", "F", "F", "F", "F", "F", "F", "F", "F", "F", "F", "F", "F", "Y", "Y", "Y", "Y", "Y", "Y", "Y", "Y", "F", "F", "F", "F", "F", "F", "F", "F", "F", "F", "F", "F", "F", "F", "F", "F", "F", "F", "F", "F", "F", "F", "F", "F", "Y", "Y", "Y", "Y", "Y", "Y", "Y", "Y", "F", "F", "F", "F", "F", "F", "F", "F", "F", "F", "F", "F", "F", "F", "F", "F", "F", "F", "F", "F", "F", "F", "F", "F", "Y", "Y", "Y", "Y", "Y", "Y", "Y", "Y", "F", "F", "F", "F", "F", "F", "F", "F", "F", "F", "F", "F", "F", "F", "F", "F", "Hf", "Hf", "Hf", "Hf", "Hf", "Hf", "Hf", "Hf", "Hf", "Hf", "Hf", "Hf", "Hf", "Hf", "Hf", "Hf", "Hf", "Hf", "Hf", "Hf", "Hf", "Hf", "Hf", "Hf", "Hf", "Hf", "Hf", "Hf", "Hf", "Hf", "Hf", "Hf", "Hf", "Hf", "Hf", "Hf", "Hf", "Hf", "Hf", "Hf", "Hf", "Hf", "Hf", "Hf", "Hf", "Hf", "Hf", "Hf"], "positions_angstrom": [[-9.301, 1.011, 5.5], [-4.954, 1.011, 5.5], [-0.607, 1.011, 5.5], [-13.648, 1.011, 5.5], [-10.264, 4.194, 5.5], [-5.917, 4.194, 5.5], [-1.57, 4.194, 5.5], [-14.611, 4.194, 5.5], [-9.044, 5.563, 6.757], [-4.697, 5.563, 6.757], [-0.35, 5.563, 6.757], [-13.39, 5.563, 6.757], [-10.521, 2.38, 6.757], [-6.174, 2.38, 6.757], [-1.827, 2.38, 6.757], [-14.868, 2.38, 6.757], [-12.589, 3.318, 6.714], [-8.242, 3.318, 6.714], [-3.895, 3.318, 6.714], [-16.935, 3.318, 6.714], [-11.323, 0.136, 6.714], [-6.976, 0.136, 6.714], [-2.629, 0.136, 6.714], [-15.67, 0.136, 6.714], [-10.311, 4.236, 8.074], [-5.964, 4.236, 8.074], [-1.617, 4.236, 8.074], [-14.658, 4.236, 8.074], [-9.253, 1.054, 8.074], [-4.906, 1.054, 8.074], [-0.559, 1.054, 8.074], [-13.6, 1.054, 8.074], [-11.397, 2.139, 8.891], [-7.05, 2.139, 8.891], [-2.703, 2.139, 8.891], [-15.744, 2.139, 8.891], [-12.514, 5.321, 8.892], [-8.167, 5.321, 8.892], [-3.82, 5.321, 8.892], [-16.86, 5.321, 8.892], [-12.759, 0.831, 10.19], [-8.412, 0.831, 10.19], [-4.065, 0.831, 10.19], [-17.106, 0.831, 10.19], [-11.15, 4.013, 10.19], [-6.803, 4.013, 10.19], [-2.457, 4.013, 10.19], [-15.497, 4.013, 10.19], [-9.072, 3.042, 10.198], [-4.725, 3.042, 10.198], [-0.378, 3.042, 10.198], [-13.418, 3.042, 10.198], [-10.491, 6.225, 10.198], [-6.144, 6.225, 10.198], [-1.797, 6.225, 10.198], [-14.838, 6.225, 10.198], [-12.527, 5.308, 11.468], [-8.18, 5.308, 11.468], [-3.833, 5.308, 11.468], [-16.874, 5.308, 11.468], [-11.381, 2.126, 11.468], [-7.034, 2.126, 11.468], [-2.687, 2.126, 11.468], [-15.728, 2.126, 11.468], [-9.173, 1.047, 12.403], [-4.88, 1.031, 12.368], [-0.503, 1.047, 12.417], [-13.53, 1.056, 12.438], [-10.352, 4.207, 12.364], [-6.036, 4.226, 12.386], [-1.679, 4.226, 12.452], [-14.719, 4.224, 12.439], [-8.941, 5.488, 13.551], [-4.612, 5.486, 13.594], [-0.233, 5.51, 13.632], [-13.295, 5.502, 13.638], [-10.617, 2.291, 13.603], [-6.286, 2.318, 13.581], [-1.915, 2.319, 13.651], [-14.962, 2.329, 13.647], [-12.648, 3.285, 13.666], [-8.338, 3.256, 13.68], [-3.982, 3.304, 13.685], [-17.002, 3.284, 13.693], [-11.227, 0.116, 13.647], [-6.898, 0.074, 13.714], [-2.565, 0.122, 13.678], [-15.578, 0.127, 13.672], [-10.282, 4.208, 14.857], [-6.097, 4.18, 14.954], [-1.526, 4.23, 15.089], [-14.601, 4.16, 15.051], [-9.169, 0.841, 15.035], [-4.869, 1.074, 14.866], [-0.565, 0.985, 14.996], [-13.668, 1.016, 15.062], [-11.357, 2.188, 15.857], [-7.032, 2.04, 15.835], [-2.708, 2.2, 15.874], [-16.096, 2.311, 16.145], [-12.38, 5.326, 15.768], [-8.494, 5.004, 16.417], [-3.852, 5.317, 15.783], [-16.688, 5.352, 15.831], [-12.691, 0.801, 17.14], [-8.272, 0.707, 17.203], [-4.21, 0.886, 16.923], [-17.243, 0.716, 17.19], [-10.805, 4.09, 16.973], [-6.692, 3.826, 17.158], [-2.4, 4.139, 17.159], [-15.357, 4.11, 17.23], [-8.928, 2.821, 17.388], [-4.528, 3.236, 17.135], [-1.102, 2.386, 17.916], [-13.667, 2.772, 17.203], [-10.474, 6.414, 17.25], [-6.244, 5.996, 16.907], [-2.004, 6.355, 17.079], [-14.916, 6.378, 17.422], [-12.492, 4.976, 18.116], [-10.149, 4.671, 19.138], [-4.086, 5.589, 18.423], [-17.577, 4.752, 17.997], [-11.472, 2.347, 18.439], [-6.202, 1.717, 18.114], [-3.586, 1.756, 18.971], [-16.016, 2.444, 18.794], [-17.868, 5.132, 20.275], [-17.773, 8.096, 20.424], [-20.555, 6.404, 20.367], [-23.788, 4.879, 20.514], [-20.569, 9.651, 20.585], [-23.884, 8.135, 20.3], [-26.441, 6.495, 20.549], [-29.664, 5.109, 20.292], [-26.391, 9.653, 20.443], [-29.589, 8.085, 20.461], [-32.31, 6.46, 20.361], [-32.261, 9.792, 20.601], [-16.73, 6.524, 22.848], [-16.863, 9.741, 22.815], [-19.65, 8.028, 22.854], [-22.518, 6.527, 22.744], [-19.65, 4.922, 22.898], [-22.57, 9.662, 22.828], [-25.446, 8.106, 22.907], [-28.377, 6.53, 22.849], [-25.526, 4.906, 22.919], [-28.423, 9.722, 22.79], [-31.322, 8.083, 22.905], [-31.239, 4.991, 22.918], [-17.835, 4.932, 25.442], [-17.835, 8.114, 25.442], [-20.733, 6.523, 25.442], [-23.631, 4.932, 25.442], [-20.733, 9.705, 25.442], [-23.631, 8.114, 25.442], [-26.529, 6.523, 25.442], [-29.427, 4.932, 25.442], [-26.529, 9.705, 25.442], [-29.427, 8.114, 25.442], [-32.325, 6.523, 25.442], [-32.325, 9.705, 25.442], [-16.869, 6.523, 27.956], [-16.869, 9.705, 27.956], [-19.767, 8.114, 27.956], [-22.665, 6.523, 27.956], [-19.767, 4.932, 27.956], [-22.665, 9.705, 27.956], [-25.563, 8.114, 27.956], [-28.461, 6.523, 27.956], [-25.563, 4.932, 27.956], [-28.461, 9.705, 27.956], [-31.359, 8.114, 27.956], [-31.359, 4.932, 27.956]]}, "structure_relaxed_by_DFT": {"cell_angstrom": [[0.0, 6.364, 0.0], [-17.387, 0.0, 0.0], [0.0, 0.0, 33.456]], "elements": ["F", "F", "F", "F", "F", "F", "F", "F", "Y", "Y", "Y", "Y", "Y", "Y", "Y", "Y", "F", "F", "F", "F", "F", "F", "F", "F", "F", "F", "F", "F", "F", "F", "F", "F", "F", "F", "F", "F", "F", "F", "F", "F", "Y", "Y", "Y", "Y", "Y", "Y", "Y", "Y", "F", "F", "F", "F", "F", "F", "F", "F", "F", "F", "F", "F", "F", "F", "F", "F", "F", "F", "F", "F", "F", "F", "F", "F", "Y", "Y", "Y", "Y", "Y", "Y", "Y", "Y", "F", "F", "F", "F", "F", "F", "F", "F", "F", "F", "F", "F", "F", "F", "F", "F", "F", "F", "F", "F", "F", "F", "F", "F", "Y", "Y", "Y", "Y", "Y", "Y", "Y", "Y", "F", "F", "F", "F", "F", "F", "F", "F", "F", "F", "F", "F", "F", "F", "F", "F", "Hf", "Hf", "Hf", "Hf", "Hf", "Hf", "Hf", "Hf", "Hf", "Hf", "Hf", "Hf", "Hf", "Hf", "Hf", "Hf", "Hf", "Hf", "Hf", "Hf", "Hf", "Hf", "Hf", "Hf", "Hf", "Hf", "Hf", "Hf", "Hf", "Hf", "Hf", "Hf", "Hf", "Hf", "Hf", "Hf", "Hf", "Hf", "Hf", "Hf", "Hf", "Hf", "Hf", "Hf", "Hf", "Hf", "Hf", "Hf"], "positions_angstrom": [[-9.301, 1.011, 5.5], [-4.954, 1.011, 5.5], [-0.607, 1.011, 5.5], [-13.648, 1.011, 5.5], [-10.264, 4.194, 5.5], [-5.917, 4.194, 5.5], [-1.57, 4.194, 5.5], [-14.611, 4.194, 5.5], [-9.044, 5.563, 6.757], [-4.697, 5.563, 6.757], [-0.35, 5.563, 6.757], [-13.39, 5.563, 6.757], [-10.521, 2.38, 6.757], [-6.174, 2.38, 6.757], [-1.827, 2.38, 6.757], [-14.868, 2.38, 6.757], [-12.589, 3.318, 6.714], [-8.242, 3.318, 6.714], [-3.895, 3.318, 6.714], [-16.935, 3.318, 6.714], [-11.323, 0.136, 6.714], [-6.976, 0.136, 6.714], [-2.629, 0.136, 6.714], [-15.67, 0.136, 6.714], [-10.311, 4.236, 8.074], [-5.964, 4.236, 8.074], [-1.617, 4.236, 8.074], [-14.658, 4.236, 8.074], [-9.253, 1.054, 8.074], [-4.906, 1.054, 8.074], [-0.559, 1.054, 8.074], [-13.6, 1.054, 8.074], [-11.397, 2.139, 8.891], [-7.05, 2.139, 8.891], [-2.703, 2.139, 8.891], [-15.744, 2.139, 8.891], [-12.514, 5.321, 8.892], [-8.167, 5.321, 8.892], [-3.82, 5.321, 8.892], [-16.86, 5.321, 8.892], [-12.759, 0.831, 10.19], [-8.412, 0.831, 10.19], [-4.065, 0.831, 10.19], [-17.106, 0.831, 10.19], [-11.15, 4.013, 10.19], [-6.803, 4.013, 10.19], [-2.457, 4.013, 10.19], [-15.497, 4.013, 10.19], [-9.072, 3.042, 10.198], [-4.725, 3.042, 10.198], [-0.378, 3.042, 10.198], [-13.418, 3.042, 10.198], [-10.491, 6.225, 10.198], [-6.144, 6.225, 10.198], [-1.797, 6.225, 10.198], [-14.838, 6.225, 10.198], [-12.527, 5.308, 11.468], [-8.18, 5.308, 11.468], [-3.833, 5.308, 11.468], [-16.874, 5.308, 11.468], [-11.381, 2.126, 11.468], [-7.034, 2.126, 11.468], [-2.687, 2.126, 11.468], [-15.728, 2.126, 11.468], [-9.194, 1.041, 12.34], [-4.89, 1.042, 12.303], [-0.512, 1.059, 12.348], [-13.545, 1.062, 12.376], [-10.336, 4.23, 12.32], [-6.024, 4.248, 12.314], [-1.666, 4.236, 12.372], [-14.705, 4.222, 12.374], [-8.939, 5.518, 13.598], [-4.622, 5.514, 13.586], [-0.259, 5.536, 13.619], [-13.312, 5.521, 13.626], [-10.596, 2.311, 13.595], [-6.259, 2.361, 13.57], [-1.898, 2.348, 13.64], [-14.961, 2.343, 13.671], [-12.645, 3.3, 13.615], [-8.324, 3.298, 13.618], [-3.976, 3.33, 13.584], [-16.999, 3.308, 13.618], [-11.236, 0.13, 13.61], [-6.908, 0.116, 13.654], [-2.56, 0.137, 13.601], [-15.59, 0.146, 13.606], [-10.325, 4.224, 14.801], [-6.053, 4.226, 14.852], [-1.543, 4.231, 14.99], [-14.617, 4.201, 14.957], [-9.179, 0.984, 14.914], [-4.857, 1.094, 14.779], [-0.559, 1.026, 14.915], [-13.639, 1.015, 14.979], [-11.358, 2.18, 15.779], [-6.966, 2.092, 15.748], [-2.774, 2.212, 15.741], [-15.965, 2.237, 15.957], [-12.418, 5.313, 15.732], [-8.375, 5.131, 16.061], [-3.836, 5.356, 15.703], [-16.721, 5.331, 15.712], [-12.692, 0.809, 17.11], [-8.25, 0.765, 17.111], [-4.21, 0.92, 16.863], [-17.196, 0.7, 17.128], [-10.852, 4.073, 16.925], [-6.692, 3.91, 17.113], [-2.395, 4.16, 17.122], [-15.387, 4.066, 17.156], [-8.896, 2.928, 17.152], [-4.541, 3.277, 17.038], [-0.984, 2.482, 17.497], [-13.604, 2.827, 17.046], [-10.438, 6.37, 17.115], [-6.17, 6.053, 16.782], [-1.97, 6.358, 16.961], [-14.895, 6.318, 17.269], [-12.436, 5.024, 18.113], [-10.111, 4.65, 19.037], [-4.032, 5.632, 18.361], [-17.497, 4.823, 17.93], [-11.432, 2.343, 18.348], [-6.205, 1.75, 18.04], [-3.478, 1.794, 18.813], [-16.009, 2.38, 18.691], [-17.886, 5.078, 20.237], [-17.793, 8.12, 20.373], [-20.566, 6.474, 20.292], [-23.753, 4.887, 20.433], [-20.622, 9.701, 20.476], [-23.882, 8.14, 20.2], [-26.438, 6.487, 20.442], [-29.58, 5.046, 20.272], [-26.451, 9.626, 20.42], [-29.556, 8.143, 20.412], [-32.262, 6.456, 20.349], [-32.278, 9.776, 20.5], [-16.735, 6.535, 22.727], [-16.862, 9.762, 22.703], [-19.669, 8.066, 22.756], [-22.512, 6.548, 22.628], [-19.675, 4.955, 22.785], [-22.593, 9.651, 22.719], [-25.428, 8.076, 22.801], [-28.367, 6.54, 22.739], [-25.52, 4.92, 22.808], [-28.42, 9.752, 22.702], [-31.355, 8.107, 22.798], [-31.251, 4.988, 22.815], [-17.868, 4.937, 25.318], [-17.868, 8.12, 25.318], [-20.766, 6.528, 25.318], [-23.664, 4.937, 25.318], [-20.766, 9.711, 25.318], [-23.664, 8.12, 25.318], [-26.562, 6.528, 25.318], [-29.46, 4.937, 25.318], [-26.562, 9.711, 25.318], [-29.46, 8.12, 25.318], [-32.358, 6.528, 25.318], [-32.358, 9.711, 25.318], [-16.902, 6.528, 27.832], [-16.902, 9.71, 27.832], [-19.8, 8.12, 27.832], [-22.698, 6.528, 27.832], [-19.8, 4.937, 27.832], [-22.698, 9.71, 27.832], [-25.596, 8.12, 27.832], [-28.494, 6.528, 27.832], [-25.596, 4.937, 27.832], [-28.494, 9.71, 27.832], [-31.392, 8.12, 27.832], [-31.392, 4.937, 27.832]]}, "notes_on_the_results": {"warnings": ["The ceramic's top, from which the height is taken, is at its highest F, and 0.74 Å above the bare face's. Of the atoms in its outer 1 Å, 4 of 9 F have risen by 0.39 to 0.74 Å and 3 of 9 F have sunk by 0.18 to 0.37 Å. The rest have kept their heights within 0.1 Å."]}, "run_times": ["search of a film's placings with PET-MAD (176 atoms): 473 s on 16 vCPUs (AMD EPYC).", "r²SCAN+rVV10 relaxation of a slab, 6 runs (48 to 176 atoms): 55 to 1,753 s each on 16 vCPUs (AMD EPYC).", "r²SCAN+rVV10 levels of a slab (176 atoms): 315 s on 16 vCPUs (Intel Xeon)."]}